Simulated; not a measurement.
{"formula": "YAuGe", "space_group": "P6_3mc", "property": "electron–phonon coupling and superconductivity", "method": {"name": "An attempt at harmonic phonons and their coupling to the electrons by linear response in PBEsol, with spin–orbit coupling, and then at the isotropic Eliashberg equations, with an assumed μ* of 0.13, the conventional value (arXiv:cond-mat/9604124), which we take at the phonons' root mean square energy", "program": "dft"}, "notes": ["The DFT code relaxed the crystal again in PBEsol, where its volume is 3.0% smaller and its cell's proportions change by 3%. Linear response gave its harmonic phonons and their coupling to the electrons, with spin–orbit coupling, on a mesh that stands for a supercell 13 Å wide. The electrons' smearing of 0.4 eV, with which the phonons were calculated, can hide a weak charge-density wave. For the sums over the Fermi surface, the phonons and their coupling were interpolated onto a much denser mesh.", "The second relaxation has no spin–orbit coupling.", "It's in PBEsol since we don't run r²SCAN's linear response with spin–orbit coupling."], "caution": "Some of these results are doubtful; see the notes after them.", "values": {"electron_phonon_coupling_lambda": null, "superconducting_temperature_K": null}, "structure": {"cell": {"a": 4.422, "c": 7.414}, "sites": [["Y", "2a", 0, 0, 0], ["Au", "2b", "1/3", "2/3", 0.2163], ["Ge", "2b", "1/3", "2/3", 0.7914]], "relaxed_in": "r²SCAN", "starting_structure": "a measured one from the Crystallography Open Database"}, "measured": ["The measured Sommerfeld coefficient is 0.659 mJ/K² per mole of formula units, down to 0.5 K, from the heat capacity, on a single crystal (Kurumaji et al., arXiv:2501.08973, 2025).", "A measured coefficient includes the enhancement of the electrons' mass by phonons and by spin fluctuations."], "ground_state": {"method": "r²SCAN", "program": "dft", "energy_above_hull_meV_per_atom": 0, "magnetic_order": "none"}, "notes_on_the_results": {"notes": ["No value is given. It is a semimetal or a poor metal, with a plasma energy of 1.3 eV in PBEsol, whose few carriers depend too much on the functional and the mesh.", "The run's numbers follow all the same. They may be far off.", "Coupling: λ = 0.22, with 0.19 states per eV per atom at PBEsol's Fermi level. The phonons that couple have a logarithmic mean of 9.9 meV and a root mean square of 12.4 meV, so λ⟨ω²⟩ = 33 meV². That product goes inversely as the mass of the atoms that move, so it weighs light atoms most, and compares the strength of scattering only between crystals of like masses. The highest phonon is 27.4 meV.", "Phonons under 9.8 meV give half of λ. By wavevector, the 13% of the zone that couples most strongly gives half. The three lowest of the 18 branches give 32%. By the atoms that move, Y gives 0.06, Au gives 0.11 and Ge gives 0.05.", "Transition: the isotropic Eliashberg equations give none down to 0.1 K with an assumed repulsion of μ* = 0.13, or even 0.10.", "The coupling makes the electrons 1 + λ = 1.22 times as heavy, and with that their heat capacity over the temperature is γ = 1.61 mJ/(mol K²) per formula unit. The bands alone give a plasma energy of E = 1.3 eV and a Fermi speed of v = 0.26 × 10⁶ m/s, in the mean over directions. With no isotropic transition, no gap, penetration depth or coherence length is given.", "With an eighth of the points on the mesh for the Fermi surface, λ comes out 9% higher. That is usually mostly the coarser mesh's own error, and no error bar. The full mesh's density of states is within 3% of the converged one. The phonons' own mesh wasn't refined. At q = (0.5, 0, 0) and q = (0.5, 0, 0.5) in the reciprocal axes of the cell that is given, where a distortion would double the primitive cell, the phonons are merely interpolated, so an instability there could be missed.", "The remaining notes are on the crystal's structure and ground state.", "Learned potentials relaxed some other structures of this formula and put them higher, and DFT didn't calculate them, so one may still be lower.", "Spin–orbit coupling takes the ground state's density of states at the Fermi level from 0.13 to 0.10 per eV per atom."], "on_the_method": {"known_error": "In our tests on 11 heavy superconductors it gave 0.4 to 3.4 times the measured transition temperatures, and typically 0.8 times. Those runs had passed the checks that this one failed."}}, "run_times": {"this_property": ["PBEsol single point, 2 runs (6 atoms): 5 s (75 k-points) and 10 s (847 k-points) on 4 vCPUs (AMD EPYC).", "PBEsol relaxation (6 atoms, 405 k-points, 6 steps): 16 s on 4 vCPUs (AMD EPYC).", "PBEsol+SOC DFPT electron–phonon coupling with its ground state, Boltzmann resistivity and Eliashberg equations (6 atoms, 486 k-points, 18-point q-mesh, 3,888-point fine k- and q-mesh): 40 min on 60 vCPUs (Intel Xeon).", "Together these used 40 vCPU-hours."]}}